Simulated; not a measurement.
{"series": "The resistance of the Σ11 (113)[1-10] symmetric tilt boundary in cubic conductors", "what_changes": "the conductor, and with it any crystal structure and the boundary's lowest form, such as which element lies on its plane", "about": "These values are gathered from the members' own records, and the series may have further members that aren't given here. A pair of members is compared in the methods that have both. The methods disagree on it if two put it in opposite orders, each by more than any stated margin, and it's otherwise too close to tell if one is within that margin. Signs are counted likewise. A percentage is null where the mean size is within the margin. Agreement between methods doesn't show that they're right.", "quantities": [{"quantity": "the specific resistance at 300 K, in fΩ m²", "methods_and_checks": [{"for": ["Cu (fcc)", "Ag (fcc)", "Al (fcc)", "Mo (bcc)", "Nb (bcc)", "Rh (fcc)"], "about": "Landauer transmission from plane-wave DFT, in r²SCAN, PBEsol and LAK (the meta-GGA of Lebeda, Aschebrock and Kümmel), across one flat, ordered boundary that r²SCAN relaxed from potentials' proposals. The resistance leaves out the perfect crystals' ballistic one. This method missed its lab check. As a share of what measured polycrystals show for each boundary crossed, which is itself uncertain by up to twofold, the median resistance of clean coincidence boundaries was about 90% in Al, 20% in Cu and 20% in Ni. Against less certain measurements it was about 50% in Au and 80% in Mo. Aluminium's coherent twin resisted 9 times as much as in its one measurement, in each of two programs. Earlier studies by this method missed too, as real boundaries in bulk metals resisted more than the calculated ones."}, {"for": ["Al3Sc (L12)", "CoSi2 (fluorite)", "NiAl (CsCl type)", "NiSi2 (fluorite)", "RhAl (CsCl type)", "RuAl (CsCl type)", "TiC (rock salt)", "TiN (rock salt)", "ZrN (rock salt)"], "about": "Landauer transmission from plane-wave DFT, in r²SCAN, PBEsol and LAK (the meta-GGA of Lebeda, Aschebrock and Kümmel), across one flat, ordered boundary that r²SCAN relaxed from potentials' proposals. The resistance leaves out the perfect crystals' ballistic one. We found no usable measurement of the resistance of a boundary or fault in such a compound. On elemental metals' clean boundaries this method missed its lab check, as in earlier studies, since real polycrystals resisted up to several times as much."}, {"for": ["Au (fcc)", "Ir (fcc)", "Ta (bcc)", "W (bcc)"], "about": "Landauer transmission from plane-wave DFT, in r²SCAN, PBEsol, LAK (the meta-GGA of Lebeda, Aschebrock and Kümmel) and PBEsol+SOC (with spin–orbit coupling), across one flat, ordered boundary that r²SCAN relaxed from potentials' proposals. The resistance leaves out the perfect crystals' ballistic one. This method missed its lab check. As a share of what measured polycrystals show for each boundary crossed, which is itself uncertain by up to twofold, the median resistance of clean coincidence boundaries was about 90% in Al, 20% in Cu and 20% in Ni. Against less certain measurements it was about 50% in Au and 80% in Mo. Aluminium's coherent twin resisted 9 times as much as in its one measurement, in each of two programs. Earlier studies by this method missed too, as real boundaries in bulk metals resisted more than the calculated ones."}, {"for": ["Co (fcc)", "Ni (fcc)"], "about": "The resistance leaves out the perfect crystals' ballistic one. In a magnet each spin's resistance is found alone, and the two are combined in parallel. This method missed its lab check. As a share of what measured polycrystals show for each boundary crossed, which is itself uncertain by up to twofold, the median resistance of clean coincidence boundaries was about 90% in Al, 20% in Cu and 20% in Ni. Against less certain measurements it was about 50% in Au and 80% in Mo. Aluminium's coherent twin resisted 9 times as much as in its one measurement, in each of two programs. Earlier studies by this method missed too, as real boundaries in bulk metals resisted more than the calculated ones."}, {"for": ["CoAl (CsCl type)"], "about": "The resistance leaves out the perfect crystals' ballistic one. We found no usable measurement of the resistance of a boundary or fault in such a compound. On elemental metals' clean boundaries this method missed its lab check, as in earlier studies, since real polycrystals resisted up to several times as much."}, {"for": ["HfN (rock salt)", "IrAl (CsCl type)", "TaC (rock salt)"], "about": "Landauer transmission from plane-wave DFT, in r²SCAN, PBEsol, LAK (the meta-GGA of Lebeda, Aschebrock and Kümmel) and PBEsol+SOC (with spin–orbit coupling), across one flat, ordered boundary that r²SCAN relaxed from potentials' proposals. The resistance leaves out the perfect crystals' ballistic one. We found no usable measurement of the resistance of a boundary or fault in such a compound. On elemental metals' clean boundaries this method missed its lab check, as in earlier studies, since real polycrystals resisted up to several times as much."}, {"for": ["Pd (fcc)", "V (bcc)"], "about": "The resistance leaves out the perfect crystals' ballistic one. This method missed its lab check. As a share of what measured polycrystals show for each boundary crossed, which is itself uncertain by up to twofold, the median resistance of clean coincidence boundaries was about 90% in Al, 20% in Cu and 20% in Ni. Against less certain measurements it was about 50% in Au and 80% in Mo. Aluminium's coherent twin resisted 9 times as much as in its one measurement, in each of two programs. Earlier studies by this method missed too, as real boundaries in bulk metals resisted more than the calculated ones."}, {"for": ["Pt (fcc)"], "about": "The resistance leaves out the perfect crystals' ballistic one. This method missed its lab check. As a share of what measured polycrystals show for each boundary crossed, which is itself uncertain by up to twofold, the median resistance of clean coincidence boundaries was about 90% in Al, 20% in Cu and 20% in Ni. Against less certain measurements it was about 50% in Au and 80% in Mo. Aluminium's coherent twin resisted 9 times as much as in its one measurement, in each of two programs. Earlier studies by this method missed too, as real boundaries in bulk metals resisted more than the calculated ones."}], "members": [{"member": "Cu (fcc)", "r²SCAN": 0.065, "PBEsol": 0.065, "LAK": 0.067}, {"member": "Ag (fcc)", "r²SCAN": 0.0647, "PBEsol": 0.0685, "LAK": 0.064}, {"member": "Al (fcc)", "r²SCAN": 0.348, "PBEsol": 0.291, "LAK": 0.362}, {"member": "Al3Sc (L12)", "r²SCAN": 1.74, "PBEsol": 1.72, "LAK": 1.78}, {"member": "Au (fcc)", "r²SCAN": 0.0673, "PBEsol": 0.0727, "LAK": 0.0627, "PBEsol+SOC": 0.0829}, {"member": "Co (fcc)"}, {"member": "CoAl (CsCl type)"}, {"member": "CoSi2 (fluorite)", "r²SCAN": 1.96, "PBEsol": 1.85, "LAK": 2.05}, {"member": "HfN (rock salt)", "note": "In the transmission's longer slab r²SCAN leaves a force of 0.27 eV/Å on a relaxed atom.", "r²SCAN": 5.1, "PBEsol": 4.48, "LAK": 5.44, "PBEsol+SOC": 4.52}, {"member": "Ir (fcc)", "r²SCAN": 0.286, "PBEsol": 0.281, "LAK": 0.3, "PBEsol+SOC": 0.331}, {"member": "IrAl (CsCl type)", "note": "In the transmission's longer slab r²SCAN leaves a force of 0.22 eV/Å on a relaxed atom.", "r²SCAN": 9.09, "PBEsol": 7.77, "LAK": 11.3, "PBEsol+SOC": 7.36}, {"member": "Mo (bcc)", "note": "In the transmission's longer slab r²SCAN leaves a force of 0.15 eV/Å on a relaxed atom.", "r²SCAN": 0.856, "PBEsol": 0.815, "LAK": 0.909}, {"member": "Nb (bcc)", "r²SCAN": 0.605, "PBEsol": 0.585, "LAK": 0.624}, {"member": "Ni (fcc)"}, {"member": "NiAl (CsCl type)", "r²SCAN": 0.479, "PBEsol": 0.446, "LAK": 0.531}, {"member": "NiSi2 (fluorite)", "r²SCAN": 3.02, "PBEsol": 2.4, "LAK": 3.69}, {"member": "Pd (fcc)"}, {"member": "Pt (fcc)"}, {"member": "Rh (fcc)", "r²SCAN": 0.194, "PBEsol": 0.201, "LAK": 0.186}, {"member": "RhAl (CsCl type)", "note": "In the transmission's longer slab r²SCAN leaves a force of 0.11 eV/Å on a relaxed atom.", "r²SCAN": 2.25, "PBEsol": 2.18, "LAK": 2.36}, {"member": "RuAl (CsCl type)", "r²SCAN": 0.615, "PBEsol": 0.583, "LAK": 0.667}, {"member": "Ta (bcc)", "r²SCAN": 0.754, "PBEsol": 0.697, "LAK": 0.843, "PBEsol+SOC": 0.712}, {"member": "TaC (rock salt)", "r²SCAN": 0.924, "PBEsol": 0.91, "LAK": 0.911, "PBEsol+SOC": 0.922}, {"member": "TiC (rock salt)", "r²SCAN": 19.3, "PBEsol": 16.9, "LAK": 19.0}, {"member": "TiN (rock salt)", "note": "In the transmission's longer slab r²SCAN leaves a force of 0.10 eV/Å on a relaxed atom.", "r²SCAN": 2.25, "PBEsol": 2.16, "LAK": 2.3}, {"member": "V (bcc)"}, {"member": "W (bcc)", "note": "In LAK: the program didn't reach its target for the k-points.", "r²SCAN": 1.34, "PBEsol": 1.24, "LAK": 1.48, "PBEsol+SOC": 1.53}, {"member": "ZrN (rock salt)", "note": "In the transmission's longer slab r²SCAN leaves a force of 0.23 eV/Å on a relaxed atom.", "r²SCAN": 4.95, "PBEsol": 4.43, "LAK": 5.24}]}]}